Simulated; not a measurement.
{"step": "Ti(NH3)Cp2* → TiCp2* + NH3*", "abbreviations": {"Cp": "cyclopentadienyl, C5H5"}, "face": "TiN(100)", "about": "Part of a network of reactions for the thermal atomic layer deposition of TiN on itself. The slab was cut from the crystal at rev-vdW-DF2's lattice (a = 4.230 Å), and is 6.4 Å thick, with its lowest 50% of atoms held and N and Ti outermost. In rev-vdW-DF2 it had the lowest surface energy of 6 endings with the film's own formula, of 6 low-index faces that aren't polar, each in its smallest cell. In rev-vdW-DF2's tests of this slab with Cl, CO and an adatom, a finer k-mesh than the energies' moved an energy of adsorption by up to 0.03 eV (1.4%), a wider cell (where the site was the same) by 0.010 eV (0.5%), and more held layers by 0.12 eV (6.2%), where the percentages are of those energies' mean size. Its low work function can bring the program's warning of density in the vacuum, but 7.5 Å more vacuum moved the energies of NH₃, NH₂ and Br by under 0.001 eV (0.1% of their binding). Vibrations are taken on a rigid slab, so by the reduced mass the stretch of a bond to one of its N, other than H's, can be a quarter or more too low.", "method": "Plane-wave PAW DFT in our DFT code. rev-vdW-DF2 made the structures and vibrations, from starts that learned potentials proposed, and r²SCAN+rVV10, optB88-vdW and RPBE are single points on those structures. optB88-vdW is close kin to rev-vdW-DF2, so their agreement shows little, and RPBE has no dispersion, so it binds large fragments too weakly. A star marks what is adsorbed. Each fragment is alone in its cell on a clean face, where a film that grows is crowded and rough. Energies are electronic, with no zero-point energy unless they say so. The slab is Ti60N60, with its lowest 60 atoms held, in a cell of 1.34 nm² by 27.5 Å, with a dipole correction. Its k-mesh is 2×2 shifted for structures and 2×2 shifted for energies, which are extrapolated from a Gaussian smearing of 0.2 eV. Each energy had a search for lower electronic states. rev-vdW-DF2's also tested for a magnet, and the other methods have spin only where it found one. Wavenumbers are with the slab held still, so by the reduced mass the stretch of a bond to one of its atoms is too low, by up to about half where that atom is much the lighter. Reactants and products are each at their lowest found, and apart, from runs that aren't among those timed here. Atoms count as bonded within 1.22 times the sum of their covalent radii plus 0.1 Å, and hollows of different stacking aren't told apart.", "search": "The learned potential PET-MAD began 18 scans and 40 guesses with the bonds half made, and refined the lowest, which it also tried at 24 other places. Another learned potential climbed from 32 copies of the lowest tops. A second search began from a low pose of Ti(NH3)Cp2* that DFT had relaxed, and DFT also tried pulling that apart. DFT tried 3 of the lowest paths, and a lower one may exist. Moves between sites and conformers are taken to be faster than the step. One calculator jumped between all these structures, which is the likely cause of any warning on its trajectory's energy.", "known_errors": ["Against 15 barriers of small molecules on Ru, Rh, Ir and NiAl, derived from measurements (three are those of functionals that match molecular beams, one of them RPBE), the mean absolute error was 0.41 eV (46% of the mean size) in rev-vdW-DF2, 0.50 (55%) in r²SCAN+rVV10, 0.35 (39%) in optB88-vdW and 0.16 (18%) in RPBE. On average rev-vdW-DF2 put the 7 from the gas 0.56 eV (77%) too low, the 5 splittings on the surface 0.29 eV (31%) too low and the 3 recombinations 0.28 eV (22%) too high. In rev-vdW-DF2, 29 differences between them of over 0.2 eV (0.87 on average) were 58% off, and 86% had the right sign. So rev-vdW-DF2 missed our pass mark (0.2 eV and 25%, with differences under 50% off and 85% right in sign). RPBE met it. Trends between faces are barely tested. No measured case had a halogen, a precursor or a large ligand, or was on Mo or a silicide.", "In all 26 whole reactions that were checked against tabulated enthalpies (of metal halides, carbonyls and RuO₄), all four methods put the way from the gaseous precursor to the film too far uphill, by a mean 1.6 to 1.9 eV a molecule (47% to 57% of the mean size). Their spread doesn't show this error, and how it's shared among the steps is unknown.", "A random 162 steps were searched again on PET-MAD alone, about three times as hard and from another seed. In rev-vdW-DF2 its top was over 0.1 eV lower (about 14% of a typical barrier) in 24, and that much higher in 11. Only 10 of the lower ones were converged saddles that lead to the products, and those were at most 0.5 eV lower.", "As a test of the program alone, VASP made r²SCAN+rVV10 single points on the same structures for 1099 steps of smaller fragments without spin. Its barriers differed from our DFT code's by a mean 0.004 eV (0.6% of their mean size), and by at most 0.03."], "outcome": "The top is a saddle that was converged on DFT's forces, with a negative curvature along its mode. DFT relaxations from its two sides gave the structures before and after it. Those could stop at 0.05 eV/Å, so either may be a shelf and no true minimum. The Ti–N distance is already 2.68 Å in the minimum before this saddle, which is past what counts as a bond. DFT also followed that first stretch, and its top lies 0.01 eV lower in rev-vdW-DF2, though that is no converged saddle.", "top_above_the_reactants_eV": {"r²SCAN+rVV10": 0.73, "RPBE": -0.22}, "reaction_energy_eV": {"rev-vdW-DF2": -0.14, "r²SCAN+rVV10": -0.08, "optB88-vdW": -0.09, "RPBE": -0.31, "range": "0.23 eV, 148% of their mean size (0.06 eV without RPBE)", "signs": "agree"}, "rates": {"about": "By transition-state theory, at kT/h over the highest in free energy of the top and the two sides, with no tunnelling, diffusion or count of equivalent paths. Where two fragments meet, a constant is per site, and is to be multiplied by both coverages. The adsorbate's atoms vibrate harmonically on a rigid slab, with imaginary modes and those under 50 cm⁻¹ raised to that, which understates the entropy of what is loosely bound.", "°C": [200, 300, 400], "forward": {"rev-vdW-DF2_zero_point_change_to_the_top_eV": -0.01, "rev-vdW-DF2_prefactor_over_the_top_at_300_°C_per_s": "5.3e+13", "log10_rate_constant_per_s": {"rev-vdW-DF2": [5.0, 6.6, 7.7], "r²SCAN+rVV10": [5.9, 7.3, 8.3], "optB88-vdW": [5.1, 6.6, 7.7], "RPBE": [13.0, 13.1, 13.1], "range": [8.0, 6.5, 5.4], "range_without_RPBE": [0.9, 0.7, 0.6]}}, "backward": {"rev-vdW-DF2_zero_point_change_to_the_top_eV": -0.04, "rev-vdW-DF2_prefactor_over_the_top_at_300_°C_per_s": "1.4e+13", "log10_rate_constant_per_s": {"rev-vdW-DF2": [3.4, 5.1, 6.3], "r²SCAN+rVV10": [4.9, 6.4, 7.4], "optB88-vdW": [3.9, 5.6, 6.7], "RPBE": [9.5, 10.1, 10.5], "range": [6.1, 5.0, 4.2], "range_without_RPBE": [1.5, 1.3, 1.1]}}}, "in_rev-vdW-DF2": {"apart": {"Ti(NH3)Cp2*": "Ti to 1 N and 4 Ti; C to 1 Ti (×2); H to 1 Ti", "TiCp2*": "Ti to 1 N and 4 Ti; C to 1 Ti (×2); H to 1 Ti (×2)", "NH3*": "N to 1 Ti"}, "along_the_path": {"before": {"eV_against_the_top_on_the_structures_mesh": -0.01, "parting_Ti1–N22_Å": 2.68, "bonded": "N to 1 Ti"}, "top": {"eV_against_the_top_on_the_structures_mesh": 0.0, "parting_Ti1–N22_Å": 2.99, "bonded": "N to 1 Ti"}, "after": {"eV_against_the_top_on_the_structures_mesh": -0.26, "parting_Ti1–N22_Å": 3.83, "bonded": "N to 1 Ti"}}, "at_the_top": {"bonds_to_the_slab_Å": {"N22–Ti(s)": [2.31]}, "own_bonds_Å": {"Ti1–C2": 2.36, "Ti1–C4": 2.37, "C2–C4": 1.42, "Ti1–C6": 2.33, "C4–C6": 1.42, "Ti1–C8": 2.31, "C6–C8": 1.43, "Ti1–C10": 2.34, "C2–C10": 1.43, "C8–C10": 1.42, "Ti1–C12": 2.35, "Ti1–C14": 2.34, "C12–C14": 1.43, "Ti1–C16": 2.32, "C14–C16": 1.42, "Ti1–C18": 2.33, "C16–C18": 1.43, "Ti1–C20": 2.37, "C12–C20": 1.42, "C18–C20": 1.42}, "bader_charge_e": -0.06, "bader_charges_e": {"Ti1": 1.28, "C2": -0.19, "C4": -0.16, "C6": -0.15, "C8": -0.15, "C10": -0.18, "C12": -0.19, "C14": -0.18, "C16": -0.15, "C18": -0.15, "C20": -0.16, "N22": -1.1}, "work_function_eV": {"clean": 3.18, "with_it": 2.83}, "d_band_centre_of_the_bonded_atoms_when_clean_eV": 0.79, "moment_of_the_cell_μB": 2.04, "largest_move_of_a_slab_atom_Å": 0.08, "wavenumbers_cm-1": "89i 29 51 51 60 68 69 72 102 155 165 206 242 277 278 295 351 358 404 497 586 588 594 596 618 731 740 744 745 759 772 809 813 825 826 842 846 852 860 913 987 990 999 1002 1041 1041 1044 1050 1106 1106 1239 1239 1343 1346 1349 1354 1402 1404 1416 1417 1523 1557 3057 3059 3067 3124 3126 3130 3132 3139 3141 3149 3150 3413 3492", "structure_Å": "Ti1 0.00 0.00 3.87; C2 2.08 -0.98 3.36; H3 2.71 -0.70 2.51; C4 1.13 -2.03 3.38; H5 0.86 -2.65 2.53; C6 0.60 -2.10 4.69; H7 -0.17 -2.80 5.03; C8 1.23 -1.10 5.49; H9 1.05 -0.91 6.54; C10 2.16 -0.40 4.66; H11 2.83 0.39 4.99; C12 -1.80 1.42 3.32; H13 -1.84 2.08 2.45; C14 -1.31 1.79 4.61; H15 -0.89 2.75 4.89; C16 -1.52 0.68 5.48; H17 -1.26 0.64 6.54; C18 -2.14 -0.36 4.73; H19 -2.43 -1.34 5.11; C20 -2.32 0.09 3.40; H21 -2.76 -0.45 2.57; N22 1.32 2.11 2.21; H23 0.79 1.23 2.02; H24 0.74 2.78 2.71; H25 2.18 1.92 2.72; Ti(s) 1.49 2.38 -0.08"}}, "notes": ["Whatever has over nine atoms other than H is in a wider cell than the rest. Each energy is taken against its own cell's clean slab.", "In RPBE the top lies below the reactants or the products, so the barrier is only the rise to the higher of those."], "run_times": ["a search for a fragment's poses with the learned potential PET-MAD (145 atoms): 831 s on 16 vCPUs (AMD EPYC).", "a search for a step's saddles with the learned potential PET-MAD, 2 runs (145 atoms): 1,266 to 1,722 s each on 16 vCPUs (AMD EPYC, Intel Xeon).", "rev-vdW-DF2 search for a saddle and its ends in our DFT code, with the learned potential PET-MAD choosing the steps, 5 runs (145 atoms): 1,445 to 8,956 s each on 16 vCPUs (AMD EPYC, Intel Xeon).", "rev-vdW-DF2 relaxation of a slab in our DFT code (120 atoms): 53 s on 16 vCPUs (AMD EPYC).", "rev-vdW-DF2 single point on a slab in our DFT code, with a search for lower electronic states, 3 runs (120 to 145 atoms): 42 to 1,920 s each on 16 vCPUs (AMD EPYC, Intel Xeon).", "r²SCAN+rVV10 single point on a slab in our DFT code, with a search for lower electronic states, 2 runs (120 to 145 atoms): 413 to 1,111 s each on 16 vCPUs (Intel Xeon).", "optB88-vdW single point on a slab in our DFT code, with a search for lower electronic states, 2 runs (120 to 145 atoms): 58 to 551 s each on 16 vCPUs (AMD EPYC).", "RPBE single point on a slab in our DFT code, with a search for lower electronic states, 2 runs (120 to 145 atoms): 42 to 392 s each on 16 vCPUs (AMD EPYC).", "searches for saddles and their ends with a learned potential, and not DFT (145 atoms): 37 s on one shared H100.", "rev-vdW-DF2 force constants of an adsorbate by finite differences in our DFT code, 5 runs (145 atoms): 1,620 to 5,508 s each on 16 vCPUs (AMD EPYC, Intel Xeon)."]}